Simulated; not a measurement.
{"formula": "Ti2Nb5Rh", "space_group": "Pbam", "property": "Bader charges", "method": {"name": "r²SCAN, with Bader's analysis of the density", "program": "our DFT code", "known_error": "In our tests on over 100 crystals, our DFT code's and VASP's mean charges of an element differed by 0.01 e in the median, and by about 0.3 e at most, in perchlorates, where our DFT code's match a calculation with all the electrons."}, "notes": ["Sites are numbered by element in the order of the structure's list, and are given only where an element's atoms differ by 0.05 e or more.", "A Bader charge is not an oxidation state: in a salt it's usually smaller, and in an alloy it also counts how the atoms share the space.", "Our own script averages the atoms' charges, and gives any maximum of the density on a bond between two like atoms of a non-metal or metalloid to those atoms.", "Electrons between the atoms, as in an electride, count as an atom's unless the density has a maximum there."], "values": {"mean_charges_e": {"Ti": 1.04, "Nb": -0.1, "Rh": -1.59}, "charges_of_unlike_sites_e": {"Nb1": -0.18, "Nb2": 0.12, "Nb3": -0.27}, "mean_basin_volumes_Å3": {"Ti": 11.4, "Nb": 18.4, "Rh": 21.5}}, "structure": {"cell": {"a": 6.464, "b": 13.024, "c": 3.24}, "sites": [["Ti", "4g", 0.2312, 0.3811, 0], ["Nb", "2b", 0, 0, 0.5], ["Nb", "4g", 0.2408, 0.1247, 0], ["Nb", "4h", 0.0176, 0.7501, 0.5], ["Rh", "2d", 0, 0.5, 0.5]], "relaxed_in": "r²SCAN", "starting_structure": "a calculated one from the Alexandria database"}, "ground_state": {"method": "r²SCAN", "program": "our DFT code", "energy_above_hull_meV_per_atom": 67, "magnetic_order": "none"}, "run_times": {"this_property": ["Our DFT code, r²SCAN single point with Bader charges (16 atoms, 324 k-points): 40 s on 16 vCPUs (Intel Xeon)."]}}